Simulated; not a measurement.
{"material": "amorphous SiO₂/largely crystalline HfO₂ with an oxide layer of 75% Lu and 25% Zr", "family": "dipole layers between amorphous silica and largely crystalline hafnia", "design": {"dopant": "Lu", "codopant": "Zr", "share": 25}, "added_cations_1e14_per_cm2": {"Lu": 5.44, "Zr": 1.81}, "method": "Learned potentials made this structure. NEP89 quenched the two films, and PET-MAD relaxed them, and then, with every mass set to 25 u, melted the middle of the stack at 5000 K, held it at 3200 K for 4.5 ps, cooled it to 1400 K in 9 ps and then to 100 K, and relaxed it. r²SCAN at 500 eV (PAW, Γ point, dipole correction) then relaxed it for up to 12 steps, towards 0.12 eV/Å. Atoms tagged 0 stayed where the potentials put them, and those tagged 2 moved as one body. The undoped stacks' and crystalline oxides' values were calculated beforehand in the DFT code, with the same PAW files. A threshold shift is the vacuum step of a blank, which is the same stack with a layer of HfO₂, less this stack's.", "check_against_measurements": "This method missed its check: for six elements, differences between mean shifts were 0.32 V off, where 0.25 was allowed and predicting no change gives 0.44. That supports a large change's direction, and not its size. The other quantities are unchecked. No measured shift was compared for Lu. No measured shift was compared for Zr.", "limits": "There is no silicon channel, gate metal or fixed charge, and the layer was put at the interface by hand. The potentials have no explicit long-range electrostatics. PET-MAD's energies favour large dipoles more than r²SCAN's do, so it probably exaggerates differences between layers. The slab's free faces can set its gap. The melt's height is fixed by an assumed volume for each oxide, which the added thickness mostly repeats.", "note": "This is one small glass. Its step scatters from glass to glass by 0.6 to 1.2 V, depending on the layer, so only the mean of many is a prediction. A state's shares are as the DFT code divides it among the atoms, and another division would give other shares.", "zero_of_the_shifts": "The blank only adds HfO₂ to HfO₂, which should shift nothing, yet its vacuum step lies 0.26 ± 0.05 V from that of the stack with no layer, for an unknown cause. So the zero of these shifts is unsure by about that much, and those from the blank were mostly more negative than the measured ones. This layer's mean shift is negative from the blank and positive from the stack with no layer, so the calculation doesn't show which way it moves a threshold.", "threshold_shift_of_all_cells_V": {"mean": -0.255, "standard_error": 0.071, "cells": 127, "mean_from_the_stack_with_no_layer": 0.009}, "r2SCAN": {"vacuum_step_hafnia_less_silica_eV": -1.838, "slab_gap_eV": 4.278, "highest_filled_state_shares": {"O": 0.92, "Si": 0.03, "Hf": 0.01, "Lu": 0.05, "Zr": 0.0}, "lowest_empty_state_shares": {"O": 0.41, "Si": 0.0, "Hf": 0.57, "Lu": 0.01, "Zr": 0.01}, "threshold_shift_V": -0.085, "largest_force_left_eV_per_angstrom": 0.114, "dopants": {"Lu": {"effective_coordination_number": 5.0, "oxygen_bond_angstrom": 2.214, "share_of_its_oxygens_on_Si": 0.36, "share_of_its_oxygens_on_Hf": 0.64}, "Zr": {"effective_coordination_number": 4.91, "oxygen_bond_angstrom": 2.069, "share_of_its_oxygens_on_Si": 0.2, "share_of_its_oxygens_on_Hf": 0.6}}, "Si_O_Si_bridges": 43, "oxygens_on_one_Si": 10, "O_O_bonds": 0}, "structure_from_the_learned_potentials": {"cell_angstrom": [10.5, 10.5, 29.0], "elements": "O O O O O Si O Si O O O O Si O Si O Si O Si O O O O Si O Si Si Si O Si O O O Si O Si Si O Si Si O O Si O O Si O Si O O O O O O O Si Si O O O O Si O O O O O O Si O O Si O O O O Hf O Hf Hf Hf Hf O O O O O O O Hf O O O O O O Hf O Hf Hf O O O O O O Hf O O O O Hf O Hf O O O Hf O Hf O O O O Hf O O O O O Hf Hf Hf O O Hf Hf O O Hf O Hf Hf Hf Lu O O Lu Lu Lu O O O O O O O Lu Lu O O O O Zr Zr", "tags": "111010001010100110011111111010010001111111010010001100111010000001000010112111222221212221211121221211112122112121212222221122122212111112112112111111111111111111111", "positions_angstrom": [[3.701, 2.11, 9.726], [2.275, 7.866, 9.919], [6.475, 5.304, 12.758], [7.817, 4.798, 7.928], [0.389, 4.286, 11.962], [1.522, 1.25, 6.177], [5.402, 3.393, 7.671], [4.64, 0.647, 6.308], [6.435, 10.058, 12.927], [2.52, 8.545, 5.357], [4.186, 4.558, 9.753], [1.077, 5.396, 6.658], [4.341, 0.688, 9.352], [9.558, 6.74, 7.889], [8.636, 4.002, 6.772], [9.463, 0.922, 9.085], [2.956, 9.072, 13.343], [3.071, 0.876, 6.063], [10.462, 2.067, 8.531], [3.949, 9.725, 12.27], [2.537, 10.153, 14.509], [7.435, 6.861, 9.322], [5.167, 2.981, 11.84], [9.977, 5.543, 11.588], [9.106, 0.574, 11.663], [1.116, 8.222, 11.016], [5.462, 9.787, 11.692], [1.106, 8.886, 6.075], [9.083, 5.632, 12.952], [4.436, 5.568, 5.676], [0.708, 10.421, 5.614], [0.662, 2.777, 9.822], [4.964, 9.688, 5.675], [10.241, 6.297, 6.47], [1.336, 2.779, 5.572], [7.351, 6.403, 15.649], [7.611, 6.392, 12.889], [8.106, 9.344, 9.897], [4.044, 3.286, 10.786], [9.342, 10.317, 10.283], [5.782, 8.424, 10.823], [9.241, 5.152, 10.184], [2.011, 4.146, 6.204], [1.646, 8.632, 12.498], [1.316, 8.785, 7.701], [4.153, 4.334, 8.156], [2.661, 3.453, 11.654], [5.995, 3.208, 6.147], [0.04, 7.7, 5.692], [4.352, 5.691, 7.297], [0.296, 6.87, 11.282], [0.189, 9.394, 10.405], [7.597, 3.036, 6.041], [9.241, 5.176, 5.803], [3.09, 10.17, 9.289], [1.129, 2.999, 11.333], [7.294, 8.042, 10.397], [9.753, 3.099, 7.513], [7.954, 7.492, 11.765], [5.626, 4.54, 5.282], [3.855, 8.33, 7.596], [4.02, 8.399, 5.966], [4.667, 7.1, 5.23], [5.421, 1.825, 5.543], [1.115, 1.322, 7.722], [5.43, 0.392, 10.499], [2.792, 3.655, 7.557], [5.012, 0.698, 7.893], [2.661, 8.774, 8.618], [3.067, 4.83, 5.162], [3.65, 7.812, 14.134], [8.626, 5.834, 8.858], [2.229, 8.336, 16.598], [7.59, 5.253, 18.123], [2.201, 2.055, 23.836], [3.428, 6.108, 17.327], [3.831, 9.612, 19.634], [4.38, 7.971, 18.629], [7.45, 8.452, 23.409], [2.199, 5.866, 22.314], [0.45, 8.453, 23.412], [0.451, 3.202, 23.412], [7.451, 6.979, 22.021], [8.905, 2.944, 16.901], [0.45, 9.704, 21.827], [2.021, 8.521, 19.728], [0.451, 1.731, 22.022], [5.701, 7.307, 23.836], [0.451, 4.454, 21.829], [5.554, 6.305, 18.373], [9.198, 9.746, 23.783], [7.865, 10.5, 17.94], [2.184, 0.564, 20.11], [0.091, 8.297, 17.982], [9.199, 2.055, 23.835], [9.446, 3.13, 19.708], [3.951, 8.452, 23.413], [7.449, 1.73, 22.021], [6.824, 3.34, 16.88], [5.7, 5.866, 22.314], [3.869, 2.391, 17.628], [0.299, 0.509, 18.07], [1.665, 3.452, 18.445], [5.968, 6.92, 16.354], [2.2, 7.306, 23.838], [9.176, 8.374, 19.999], [5.699, 0.617, 22.311], [9.2, 7.305, 23.837], [5.659, 10.418, 20.083], [0.232, 5.711, 18.002], [3.948, 4.452, 21.83], [0.27, 9.563, 19.681], [7.45, 9.703, 21.826], [1.878, 7.116, 18.276], [3.948, 9.702, 21.828], [5.895, 5.468, 20.142], [2.198, 9.747, 23.786], [2.199, 0.617, 22.312], [0.45, 6.98, 22.023], [9.2, 0.617, 22.31], [5.7, 2.056, 23.836], [5.699, 4.498, 23.788], [6.137, 1.857, 15.755], [9.197, 5.663, 20.145], [7.45, 3.202, 23.412], [3.95, 1.73, 22.023], [3.889, 3.179, 14.969], [3.95, 6.978, 22.025], [7.448, 4.453, 21.829], [2.197, 4.497, 23.789], [7.62, 4.21, 19.831], [9.2, 5.866, 22.313], [7.453, 9.549, 19.648], [10.204, 3.038, 14.455], [9.139, 0.42, 20.182], [9.496, 1.452, 13.392], [2.164, 1.52, 18.281], [9.2, 4.495, 23.785], [1.978, 5.857, 20.038], [8.971, 1.587, 18.413], [5.7, 9.748, 23.785], [0.519, 4.532, 19.69], [9.007, 6.958, 18.464], [3.95, 3.201, 23.413], [4.091, 1.019, 15.952], [7.408, 7.247, 14.268], [0.903, 1.833, 12.439], [7.113, 0.054, 14.792], [1.798, 2.882, 14.26], [9.912, 4.551, 15.883], [7.373, 4.753, 15.395], [5.266, 9.706, 15.722], [7.088, 7.762, 18.726], [3.43, 10.437, 17.844], [7.64, 1.981, 13.689], [9.494, 0.027, 14.816], [1.823, 1.484, 16.129], [0.852, 10.002, 15.983], [6.069, 3.436, 13.592], [1.56, 4.488, 15.665], [7.06, 2.582, 18.773], [8.786, 6.686, 16.367], [5.277, 4.509, 17.318], [3.263, 4.117, 16.764], [4.152, 8.092, 16.008]]}, "structure_after_r2SCAN": {"cell_angstrom": [10.5, 10.5, 29.0], "elements": "O O O O O Si O Si O O O O Si O Si O Si O Si O O O O Si O Si Si Si O Si O O O Si O Si Si O Si Si O O Si O O Si O Si O O O O O O O Si Si O O O O Si O O O O O O Si O O Si O O O O Hf O Hf Hf Hf Hf O O O O O O O Hf O O O O O O Hf O Hf Hf O O O O O O Hf O O O O Hf O Hf O O O Hf O Hf O O O O Hf O O O O O Hf Hf Hf O O Hf Hf O O Hf O Hf Hf Hf Lu O O Lu Lu Lu O O O O O O O Lu Lu O O O O Zr Zr", "tags": "111010001010100110011111111010010001111111010010001100111010000001000010112111222221212221211121221211112122112121212222221122122212111112112112111111111111111111111", "positions_angstrom": [[3.684, 2.08, 9.726], [2.284, 7.876, 9.925], [6.636, 5.306, 12.436], [7.817, 4.798, 7.928], [0.401, 4.32, 11.976], [1.522, 1.25, 6.177], [5.402, 3.393, 7.671], [4.64, 0.647, 6.308], [6.422, 10.168, 12.979], [2.52, 8.545, 5.357], [4.166, 4.559, 9.75], [1.077, 5.396, 6.658], [4.358, 0.671, 9.354], [9.558, 6.74, 7.889], [8.636, 4.002, 6.772], [9.458, 0.947, 9.091], [2.924, 9.283, 13.262], [3.071, 0.876, 6.063], [10.462, 2.067, 8.531], [3.962, 9.88, 12.205], [2.535, 10.366, 14.446], [7.402, 6.846, 9.293], [5.132, 2.958, 11.802], [10.025, 5.622, 11.626], [9.058, 0.482, 11.626], [1.12, 8.279, 10.997], [5.51, 9.846, 11.715], [1.106, 8.886, 6.075], [9.153, 5.753, 13.047], [4.436, 5.568, 5.676], [0.708, 10.421, 5.614], [0.642, 2.87, 9.768], [4.964, 9.688, 5.675], [10.241, 6.297, 6.47], [1.336, 2.779, 5.572], [7.082, 6.676, 15.434], [7.655, 6.468, 12.738], [8.04, 9.37, 9.76], [4.013, 3.276, 10.753], [9.294, 10.284, 10.218], [5.864, 8.415, 10.968], [9.288, 5.245, 10.218], [2.011, 4.146, 6.204], [1.601, 8.908, 12.413], [1.316, 8.785, 7.701], [4.153, 4.334, 8.156], [2.632, 3.462, 11.624], [5.995, 3.208, 6.147], [0.04, 7.7, 5.692], [4.352, 5.691, 7.297], [0.461, 6.88, 11.427], [0.099, 9.305, 10.294], [7.597, 3.036, 6.041], [9.241, 5.176, 5.803], [3.098, 10.164, 9.293], [1.102, 3.033, 11.274], [7.314, 8.056, 10.343], [9.753, 3.099, 7.513], [8.172, 7.508, 11.618], [5.626, 4.54, 5.282], [3.855, 8.33, 7.596], [4.02, 8.399, 5.966], [4.667, 7.1, 5.23], [5.421, 1.825, 5.543], [1.115, 1.322, 7.722], [5.5, 0.369, 10.447], [2.792, 3.655, 7.557], [5.012, 0.698, 7.893], [2.661, 8.774, 8.618], [3.067, 4.83, 5.162], [3.573, 8.01, 14.057], [8.626, 5.834, 8.858], [1.977, 8.52, 16.395], [7.315, 5.558, 17.917], [1.924, 2.367, 23.607], [3.199, 6.38, 17.224], [3.562, 9.917, 19.409], [4.169, 8.318, 18.388], [7.174, 8.765, 23.18], [1.922, 6.178, 22.085], [0.173, 8.766, 23.183], [0.174, 3.514, 23.182], [7.174, 7.292, 21.792], [8.671, 3.281, 16.681], [0.173, 10.016, 21.598], [1.763, 8.821, 19.508], [0.174, 2.043, 21.793], [5.425, 7.62, 23.606], [0.174, 4.766, 21.6], [5.298, 6.599, 18.177], [8.921, 10.059, 23.554], [7.617, 10.83, 17.646], [1.925, 0.875, 19.89], [-0.162, 8.634, 17.755], [8.922, 2.367, 23.606], [9.214, 3.439, 19.481], [3.674, 8.764, 23.184], [7.172, 2.042, 21.792], [6.585, 3.662, 16.717], [5.423, 6.178, 22.084], [3.661, 2.672, 17.476], [0.059, 0.83, 17.866], [1.444, 3.781, 18.221], [5.72, 7.205, 16.145], [1.923, 7.618, 23.609], [8.906, 8.7, 19.759], [5.422, 0.929, 22.082], [8.923, 7.618, 23.608], [5.392, 10.729, 19.844], [-0.024, 6.035, 17.8], [3.671, 4.764, 21.601], [0.015, 9.876, 19.458], [7.173, 10.015, 21.597], [1.604, 7.392, 18.076], [3.671, 10.014, 21.599], [5.637, 5.777, 19.936], [1.921, 10.06, 23.557], [1.923, 0.929, 22.083], [0.174, 7.292, 21.793], [8.923, 0.93, 22.081], [5.423, 2.369, 23.607], [5.423, 4.81, 23.559], [5.959, 2.185, 15.55], [8.929, 5.979, 19.921], [7.173, 3.514, 23.183], [3.674, 2.042, 21.794], [3.696, 3.464, 14.847], [3.673, 7.291, 21.796], [7.171, 4.765, 21.599], [1.92, 4.809, 23.56], [7.382, 4.523, 19.621], [8.924, 6.179, 22.084], [7.188, 9.882, 19.383], [10.056, 3.16, 14.292], [8.854, 0.736, 19.937], [9.408, 1.51, 13.274], [1.93, 1.847, 18.068], [8.923, 4.808, 23.556], [1.707, 6.156, 19.849], [8.753, 1.913, 18.17], [5.424, 10.06, 23.556], [0.255, 4.844, 19.452], [8.748, 7.274, 18.228], [3.673, 3.514, 23.184], [3.907, 1.324, 15.769], [7.177, 7.38, 13.992], [0.819, 1.866, 12.35], [7.013, 0.318, 14.852], [1.665, 3.17, 14.069], [9.689, 4.81, 15.478], [7.093, 5.025, 15.196], [5.131, 10.029, 15.678], [6.831, 8.086, 18.491], [3.112, 10.693, 17.598], [7.583, 2.112, 13.569], [9.383, 0.185, 14.765], [1.641, 1.788, 15.94], [0.716, 10.244, 15.888], [6.057, 3.579, 13.474], [1.342, 4.792, 15.449], [6.841, 2.879, 18.581], [8.5, 6.999, 16.157], [5.032, 4.801, 17.148], [3.029, 4.414, 16.606], [3.962, 8.455, 15.929]]}, "run_times": ["melt and quench of 2 cells with the learned potential PET-MAD, 64 runs (165 atoms): 2,137 to 4,841 s each on 4 vCPUs (AMD EPYC, Intel Xeon).", "r²SCAN relaxation, 127 runs (165 atoms): 140 to 736 s each on 16 vCPUs (AMD EPYC, Intel Xeon).", "HSE06 single point, 4 runs (165 atoms): 404 to 910 s each on 16 vCPUs (AMD EPYC, Intel Xeon)."]}